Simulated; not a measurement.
{"formula": "C18H20CuN6O8", "space_group": "P-1", "property": "electric field gradients and quadrupole couplings", "method": {"name": "r²SCAN+rVV10", "program": "dft", "known_error": "In our tests on 74 crystals, none a known magnet or with a U, 83 quadrupole couplings lay typically 10% from the measured ones, but small ones can be far off, and in four salts with nearly degenerate d orbitals Fe's Mössbauer splittings were mostly 1.6 to 3 times too large."}, "notes": ["The gradients are for atoms at rest. Vzz is the tensor's principal value of largest size. A coupling is the size of eQVzz/h, for the isotope's tabulated quadrupole moment Q (Stone, IAEA, INDC(NDS)-0833, 2021). A site's number counts its element's sites in the structure's order.", "The gradients are those of the magnetic state, whose order, uneven filling of the orbitals or slight distortion can give a site a gradient or an asymmetry that the structure's symmetry forbids. Where it makes a site's atoms differ, the largest is given. An NQR line leaves out the hyperfine field of that order, which would split it.", "Our tests had no ²H, and no ¹⁴N in a molecule. Where water or a CH₃, NH₃ or NH₄ group turns, a measured coupling is an average, and can be far smaller.", "The remaining notes are on the crystal's structure and ground state.", "r²SCAN binds monovalent Cu in oxides too weakly against divalent Cu and the metal, by about 0.1 eV for each Cu atom in our test against measurement. So it makes Cu₂O unstable against CuO and Cu, though the real one is stable.", "Without a U, the gap in r²SCAN+rVV10 of a compound with moments on an open d shell can be several times too narrow.", "r²SCAN+rVV10 can choose the wrong magnetic order, or give one to a crystal that really has none."], "caution": "Some of these results are doubtful; see the notes after them.", "structure": {"cell": {"a": 6.122, "b": 6.78, "c": 11.851, "alpha": 82.87, "beta": 89.21, "gamma": 71.63}, "sites": [["Cu", "1a", 0, 0, 0], ["C", "2i", 0.0024, 0.7836, 0.4529], ["C", "2i", 0.0457, 0.8761, 0.2477], ["C", "2i", 0.0614, 0.3274, 0.3523], ["C", "2i", 0.148, 0.2426, 0.4618], ["C", "2i", 0.1749, 0.6139, 0.6716], ["C", "2i", 0.2368, 0.7345, 0.4766], ["C", "2i", 0.2833, 0.5142, 0.786], ["C", "2i", 0.3103, 0.0104, 0.7998], ["C", "2i", 0.3198, 0.6492, 0.5854], ["O", "2i", 0.1538, 0.5053, 0.8697], ["O", "2i", 0.2174, 0.2015, 0.0607], ["O", "2i", 0.2811, 0.7382, 0.0178], ["O", "2i", 0.4995, 0.4447, 0.7921], ["N", "2i", 0.0803, 0.1379, 0.6599], ["N", "2i", 0.0945, 0.044, 0.8418], ["N", "2i", 0.3087, 0.0667, 0.6894], ["H", "2i", 0.1009, 0.3041, 0.0996], ["H", "2i", 0.1781, 0.3515, 0.2861], ["H", "2i", 0.2311, 0.8224, 0.2469], ["H", "2i", 0.2381, 0.2864, -0.0091], ["H", "2i", 0.2526, 0.6324, 0.9761], ["H", "2i", 0.3303, 0.1953, 0.4817], ["H", "2i", 0.3539, 0.7624, 0.4118], ["H", "2i", 0.3665, 0.6642, 0.0905], ["H", "2i", 0.4665, 0.9424, 0.8519], ["H", "2i", 0.5011, 0.6075, 0.6061]], "relaxed_in": "r²SCAN+rVV10", "starting_structure": "a measured one from the Crystallography Open Database"}, "values": {"sites": {"Cu": {"Vzz_1e21_V_per_m2": -17.8, "asymmetry": 0.42, "Vzz_axis": "at 89° to its shortest bond (to N)", "isotope": "63Cu", "quadrupole_coupling_size_MHz": 94.7, "highest_NQR_line_MHz": 48.7}, "C1": {"Vzz_1e21_V_per_m2": -3.27, "asymmetry": 0.29}, "C2": {"Vzz_1e21_V_per_m2": -2.55, "asymmetry": 0.28}, "C3": {"Vzz_1e21_V_per_m2": 3.28, "asymmetry": 0.05}, "C4": {"Vzz_1e21_V_per_m2": 2.47, "asymmetry": 0.3}, "C5": {"Vzz_1e21_V_per_m2": 2.43, "asymmetry": 0.38}, "C6": {"Vzz_1e21_V_per_m2": 2.39, "asymmetry": 0.35}, "C7": {"Vzz_1e21_V_per_m2": 3.75, "asymmetry": 0.29}, "C8": {"Vzz_1e21_V_per_m2": -2.96, "asymmetry": 0.42}, "C9": {"Vzz_1e21_V_per_m2": 3.51, "asymmetry": 0.06}, "O1": {"Vzz_1e21_V_per_m2": -12.1, "asymmetry": 0.67, "isotope": "17O", "quadrupole_coupling_size_MHz": 7.46, "highest_NQR_line_MHz": 2.09}, "O2": {"Vzz_1e21_V_per_m2": -12.7, "asymmetry": 0.85, "isotope": "17O", "quadrupole_coupling_size_MHz": 7.85, "highest_NQR_line_MHz": 2.13}, "O3": {"Vzz_1e21_V_per_m2": -13.2, "asymmetry": 0.6, "isotope": "17O", "quadrupole_coupling_size_MHz": 8.17, "highest_NQR_line_MHz": 2.31}, "O4": {"Vzz_1e21_V_per_m2": -12.5, "asymmetry": 0.55, "isotope": "17O", "quadrupole_coupling_size_MHz": 7.75, "highest_NQR_line_MHz": 2.21}, "N1": {"Vzz_1e21_V_per_m2": -5.7, "asymmetry": 0.61, "isotope": "14N", "quadrupole_coupling_size_MHz": 2.82, "highest_NQR_line_MHz": 2.54}, "N2": {"Vzz_1e21_V_per_m2": -4.6, "asymmetry": 0.48, "isotope": "14N", "quadrupole_coupling_size_MHz": 2.27, "highest_NQR_line_MHz": 1.98}, "N3": {"Vzz_1e21_V_per_m2": -9.07, "asymmetry": 0.87, "isotope": "14N", "quadrupole_coupling_size_MHz": 4.48, "highest_NQR_line_MHz": 4.33}, "H1": {"Vzz_1e21_V_per_m2": 3.36, "asymmetry": 0.12, "isotope": "2H", "quadrupole_coupling_size_MHz": 0.232, "highest_NQR_line_MHz": 0.181}, "H2": {"Vzz_1e21_V_per_m2": 2.78, "asymmetry": 0.05, "isotope": "2H", "quadrupole_coupling_size_MHz": 0.192, "highest_NQR_line_MHz": 0.147}, "H3": {"Vzz_1e21_V_per_m2": 2.74, "asymmetry": 0.12, "isotope": "2H", "quadrupole_coupling_size_MHz": 0.19, "highest_NQR_line_MHz": 0.148}, "H4": {"Vzz_1e21_V_per_m2": 3.65, "asymmetry": 0.11, "isotope": "2H", "quadrupole_coupling_size_MHz": 0.252, "highest_NQR_line_MHz": 0.196}, "H5": {"Vzz_1e21_V_per_m2": 3.53, "asymmetry": 0.12, "isotope": "2H", "quadrupole_coupling_size_MHz": 0.244, "highest_NQR_line_MHz": 0.19}, "H6": {"Vzz_1e21_V_per_m2": 2.91, "asymmetry": 0.06, "isotope": "2H", "quadrupole_coupling_size_MHz": 0.201, "highest_NQR_line_MHz": 0.154}, "H7": {"Vzz_1e21_V_per_m2": 2.81, "asymmetry": 0.1, "isotope": "2H", "quadrupole_coupling_size_MHz": 0.194, "highest_NQR_line_MHz": 0.15}, "H8": {"Vzz_1e21_V_per_m2": 2.52, "asymmetry": 0.16, "isotope": "2H", "quadrupole_coupling_size_MHz": 0.174, "highest_NQR_line_MHz": 0.138}, "H9": {"Vzz_1e21_V_per_m2": 2.54, "asymmetry": 0.09, "isotope": "2H", "quadrupole_coupling_size_MHz": 0.175, "highest_NQR_line_MHz": 0.135}, "H10": {"Vzz_1e21_V_per_m2": 2.91, "asymmetry": 0.03, "isotope": "2H", "quadrupole_coupling_size_MHz": 0.201, "highest_NQR_line_MHz": 0.152}}}, "ground_state": {"method": "r²SCAN+rVV10", "program": "dft", "energy_above_hull_meV_per_atom": 205, "magnetic_order": "ferromagnetic", "kind_of_order_is_decided_in_this_method": false}, "notes_on_the_results": {"notes": ["By Löwdin's projections, Cu's d orbitals hold 9.26 electrons, and dxy + dx²−y² − (dxz + dyz)/2 − dz² is −0.64, with z along the axis of Vzz. These counts move charge from anions to cations, so they compare only between sites with like neighbours, and to about 0.03 electron. A positive imbalance makes Vzz more positive, but uneven p orbitals, which aren't counted, often outweigh it.", "Where the asymmetry is near 1, Vzz's sign and axis say little.", "The remaining notes are on the crystal's structure and ground state.", "The magnetic order is undecided, since the lowest states are too close to rank with confidence.", "The gap depends on the order: in r²SCAN+rVV10 and on the same k-points, another state, with opposed spins and no net moment, has a gap that is 0.08 eV wider."]}, "run_times": {"this_property": ["r²SCAN+rVV10 single point with electric field gradients (53 atoms, 96 k-points, spin-polarised): 83 s on 16 vCPUs (AMD EPYC).", "r²SCAN+rVV10 single point (53 atoms, 96 k-points, spin-polarised): 1.8 min on 16 vCPUs (AMD EPYC).", "Together these used 51 vCPU-minutes."]}}